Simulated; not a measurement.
{"series": "Responses to fields and strains: HfO2 with n uncompensated anion vacancies, in a cell of 32 formula units, as a (111) film at +2% strain", "what_changes": "the number n", "about": "These values are gathered from the members' own records, and the series may have further members that aren't given here. A pair of members is compared in the methods that have both. The methods disagree on it if two put it in opposite orders, each by more than any stated margin, and it's otherwise too close to tell if one is within that margin. Signs are counted likewise. A percentage is null where the mean size is within the margin. Agreement between methods doesn't show that they're right.", "quantities": [{"quantity": "the polar phase's static permittivity normal to the film", "methods_and_checks": ["DFT, for one domain at 0 K, from structures that the learned potential PET-MAD proposed. Each functional has its own relaxations. Against measurements, the static permittivity of stress-free cells in r²SCAN+rVV10 had errors of −31 to +145% (8 values) in HfO2 and its alloys and −11 to +27% (6 values) in ZrO2 and its alloys."], "members": [{"member": "n = 0 (Hf32O64)", "r²SCAN+rVV10": 21.5, "r²SCAN": 22.3, "PBEsol": 22.9, "LDA": 21.6}, {"member": "n = 1 (Hf32O63)", "r²SCAN+rVV10": 21.6, "r²SCAN": 22.3, "PBEsol": 23.0, "LDA": 21.8}, {"member": "n = 2 (Hf32O62)", "r²SCAN+rVV10": 21.6, "r²SCAN": 22.3, "PBEsol": 22.9, "LDA": 21.8}], "agreement": {"margin": 0.2, "all methods": {"on_each_member's_sign": {"agree": 3, "disagree": 0}, "on_each_pair's_order": {"agree": 0, "disagree": 0, "too_close_to_tell": 3}}, "r²SCAN against r²SCAN+rVV10": {"on_each_member's_sign": {"agree": 3, "disagree": 0}, "on_each_pair's_order": {"agree": 0, "disagree": 0, "too_close_to_tell": 3}, "mean_difference": 0.733, "mean_absolute_difference_as_percent_of_the_mean_size": 3.4, "mean_absolute_difference_in_changes_between_members_as_percent_of_their_mean_size": null}, "PBEsol against r²SCAN+rVV10": {"on_each_member's_sign": {"agree": 3, "disagree": 0}, "on_each_pair's_order": {"agree": 0, "disagree": 0, "too_close_to_tell": 3}, "mean_difference": 1.37, "mean_absolute_difference_as_percent_of_the_mean_size": 6.3, "mean_absolute_difference_in_changes_between_members_as_percent_of_their_mean_size": null}, "LDA against r²SCAN+rVV10": {"on_each_member's_sign": {"agree": 3, "disagree": 0}, "on_each_pair's_order": {"agree": 0, "disagree": 0, "too_close_to_tell": 3}, "mean_difference": 0.167, "mean_absolute_difference_as_percent_of_the_mean_size": 0.8, "mean_absolute_difference_in_changes_between_members_as_percent_of_their_mean_size": null}}}, {"quantity": "the polar phase's e33, in C/m²", "methods_and_checks": ["DFT, for one domain at 0 K, from structures that the learned potential PET-MAD proposed. Each functional has its own relaxations. Signs are for an axis along the polarisation, as counted from the fluorite structure. This quantity wasn't checked against measurements in HfO2 or ZrO2."], "members": [{"member": "n = 0 (Hf32O64)", "r²SCAN+rVV10": -1.41, "r²SCAN": -1.45, "PBEsol": -1.36, "LDA": -1.36}, {"member": "n = 1 (Hf32O63)", "r²SCAN+rVV10": -1.51, "r²SCAN": -1.54, "PBEsol": -1.45, "LDA": -1.47}, {"member": "n = 2 (Hf32O62)", "r²SCAN+rVV10": -1.6, "r²SCAN": -1.58, "PBEsol": -1.54, "LDA": -1.6}], "agreement": {"margin": 0.015, "all methods": {"on_each_member's_sign": {"agree": 3, "disagree": 0}, "on_each_pair's_order": {"agree": 3, "disagree": 0}}, "r²SCAN against r²SCAN+rVV10": {"on_each_member's_sign": {"agree": 3, "disagree": 0}, "on_each_pair's_order": {"agree": 3, "disagree": 0}, "mean_difference": -0.0167, "mean_absolute_difference_as_percent_of_the_mean_size": 2.0, "mean_absolute_difference_in_changes_between_members_as_percent_of_their_mean_size": 31.6}, "PBEsol against r²SCAN+rVV10": {"on_each_member's_sign": {"agree": 3, "disagree": 0}, "on_each_pair's_order": {"agree": 3, "disagree": 0}, "mean_difference": 0.0567, "mean_absolute_difference_as_percent_of_the_mean_size": 3.8, "mean_absolute_difference_in_changes_between_members_as_percent_of_their_mean_size": 5.3}, "LDA against r²SCAN+rVV10": {"on_each_member's_sign": {"agree": 3, "disagree": 0}, "on_each_pair's_order": {"agree": 3, "disagree": 0}, "mean_difference": 0.03, "mean_absolute_difference_as_percent_of_the_mean_size": 2.0, "mean_absolute_difference_in_changes_between_members_as_percent_of_their_mean_size": 26.3}}}, {"quantity": "the polar phase's d33 with its plane clamped, in pm/V", "methods_and_checks": ["DFT, for one domain at 0 K, from structures that the learned potential PET-MAD proposed. Each functional has its own relaxations. Signs are for an axis along the polarisation, as counted from the fluorite structure. This quantity wasn't checked against measurements in HfO2 or ZrO2."], "members": [{"member": "n = 0 (Hf32O64)", "r²SCAN+rVV10": -1.06, "r²SCAN": -1.33, "PBEsol": -0.92, "LDA": -0.6}, {"member": "n = 1 (Hf32O63)", "r²SCAN+rVV10": -0.85, "r²SCAN": -1.02, "PBEsol": -0.72, "LDA": -0.47}, {"member": "n = 2 (Hf32O62)", "r²SCAN+rVV10": -0.86, "r²SCAN": -0.98, "PBEsol": -0.75, "LDA": -0.54}], "agreement": {"margin": 0.05, "all methods": {"on_each_member's_sign": {"agree": 3, "disagree": 0}, "on_each_pair's_order": {"agree": 2, "disagree": 0, "too_close_to_tell": 1}}, "r²SCAN against r²SCAN+rVV10": {"on_each_member's_sign": {"agree": 3, "disagree": 0}, "on_each_pair's_order": {"agree": 2, "disagree": 0, "too_close_to_tell": 1}, "mean_difference": -0.187, "mean_absolute_difference_as_percent_of_the_mean_size": 20.2, "mean_absolute_difference_in_changes_between_members_as_percent_of_their_mean_size": 71.4}, "PBEsol against r²SCAN+rVV10": {"on_each_member's_sign": {"agree": 3, "disagree": 0}, "on_each_pair's_order": {"agree": 2, "disagree": 0, "too_close_to_tell": 1}, "mean_difference": 0.127, "mean_absolute_difference_as_percent_of_the_mean_size": 13.7, "mean_absolute_difference_in_changes_between_members_as_percent_of_their_mean_size": 14.3}, "LDA against r²SCAN+rVV10": {"on_each_member's_sign": {"agree": 3, "disagree": 0}, "on_each_pair's_order": {"agree": 2, "disagree": 0, "too_close_to_tell": 1}, "mean_difference": 0.387, "mean_absolute_difference_as_percent_of_the_mean_size": 41.9, "mean_absolute_difference_in_changes_between_members_as_percent_of_their_mean_size": 66.7}}}, {"quantity": "the monoclinic phase's static permittivity normal to the film, with its long axis (when stress-free) at about 55° to the film's normal, its twofold axis at about 55° to the film's normal and the normal within its obtuse angle", "methods_and_checks": ["DFT, for one domain at 0 K, from structures that the learned potential PET-MAD proposed. Each functional has its own relaxations. Against measurements, the static permittivity of stress-free cells in r²SCAN+rVV10 had errors of −31 to +145% (8 values) in HfO2 and its alloys and −11 to +27% (6 values) in ZrO2 and its alloys."], "members": [{"member": "n = 0 (Hf32O64)", "r²SCAN+rVV10": 19.2, "r²SCAN": 19.6, "PBEsol": 20.1, "LDA": 19.2}, {"member": "n = 1 (Hf32O63)", "r²SCAN+rVV10": 19.3, "r²SCAN": 19.7, "PBEsol": 20.2, "LDA": 19.3}, {"member": "n = 2 (Hf32O62)", "r²SCAN+rVV10": 19.4, "r²SCAN": 19.7, "PBEsol": 20.3, "LDA": 19.5}], "agreement": {"margin": 0.2, "all methods": {"on_each_member's_sign": {"agree": 3, "disagree": 0}, "on_each_pair's_order": {"agree": 0, "disagree": 0, "too_close_to_tell": 3}}, "r²SCAN against r²SCAN+rVV10": {"on_each_member's_sign": {"agree": 3, "disagree": 0}, "on_each_pair's_order": {"agree": 0, "disagree": 0, "too_close_to_tell": 3}, "mean_difference": 0.367, "mean_absolute_difference_as_percent_of_the_mean_size": 1.9, "mean_absolute_difference_in_changes_between_members_as_percent_of_their_mean_size": null}, "PBEsol against r²SCAN+rVV10": {"on_each_member's_sign": {"agree": 3, "disagree": 0}, "on_each_pair's_order": {"agree": 0, "disagree": 0, "too_close_to_tell": 3}, "mean_difference": 0.9, "mean_absolute_difference_as_percent_of_the_mean_size": 4.7, "mean_absolute_difference_in_changes_between_members_as_percent_of_their_mean_size": null}, "LDA against r²SCAN+rVV10": {"on_each_member's_sign": {"agree": 3, "disagree": 0}, "on_each_pair's_order": {"agree": 0, "disagree": 0, "too_close_to_tell": 3}, "mean_difference": 0.0333, "mean_absolute_difference_as_percent_of_the_mean_size": 0.2, "mean_absolute_difference_in_changes_between_members_as_percent_of_their_mean_size": null}}}, {"quantity": "the tetragonal phase's static permittivity normal to the film, with its fourfold axis at about 55° to the film's normal", "methods_and_checks": ["DFT, for one domain at 0 K, from structures that the learned potential PET-MAD proposed. Each functional has its own relaxations. Against measurements, the static permittivity of stress-free cells in r²SCAN+rVV10 had errors of −31 to +145% (8 values) in HfO2 and its alloys and −11 to +27% (6 values) in ZrO2 and its alloys."], "members": [{"member": "n = 1 (Hf32O63)", "note": "In every method the tetragonal cell has distorted with the cell's own period, and only 21 to 29% of the Hf and Zr that could have eight bonds keep them. That can halve its permittivity.", "r²SCAN+rVV10": 26.2, "r²SCAN": 26.8, "PBEsol": 27.1, "LDA": 26.1}, {"member": "n = 2 (Hf32O62)", "note": "In every method the tetragonal cell has distorted with the cell's own period, and only 21 to 38% of the Hf and Zr that could have eight bonds keep them. That can halve its permittivity.", "r²SCAN+rVV10": 30.3, "r²SCAN": 29.2, "PBEsol": 32.1, "LDA": 28.8}], "agreement": {"margin": 0.3, "all methods": {"on_each_member's_sign": {"agree": 2, "disagree": 0}, "on_each_pair's_order": {"agree": 1, "disagree": 0}}, "r²SCAN against r²SCAN+rVV10": {"on_each_member's_sign": {"agree": 2, "disagree": 0}, "on_each_pair's_order": {"agree": 1, "disagree": 0}, "mean_difference": -0.25, "mean_absolute_difference_as_percent_of_the_mean_size": 3.0, "mean_absolute_difference_in_changes_between_members_as_percent_of_their_mean_size": 41.5}, "PBEsol against r²SCAN+rVV10": {"on_each_member's_sign": {"agree": 2, "disagree": 0}, "on_each_pair's_order": {"agree": 1, "disagree": 0}, "mean_difference": 1.35, "mean_absolute_difference_as_percent_of_the_mean_size": 4.8, "mean_absolute_difference_in_changes_between_members_as_percent_of_their_mean_size": 22.0}, "LDA against r²SCAN+rVV10": {"on_each_member's_sign": {"agree": 2, "disagree": 0}, "on_each_pair's_order": {"agree": 1, "disagree": 0}, "mean_difference": -0.8, "mean_absolute_difference_as_percent_of_the_mean_size": 2.8, "mean_absolute_difference_in_changes_between_members_as_percent_of_their_mean_size": 34.1}}}]}